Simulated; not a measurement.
{"formula": "NaCoTiSe3", "space_group": "P2_1/m", "property": "magnetic ordering temperature, exchange couplings and magnons", "method": {"name": "r²SCAN fit to collinear orders' energies, with a classical Monte Carlo", "program": "The DFT code and UppASD 6.0.2", "known_error": "On insulators in our tests, it came within a quarter of the measured ordering temperature for 8 of 17, and was mostly too high."}, "notes": ["These values belong to the calculated collinear order, which may well not be the real one, and another order would have others.", "The couplings are from the energies of collinear orders, with the relaxed crystal held. 12 runs were made, in cells of up to 24 atoms. The k-meshes have 36 to 72 points. The order's distortion, which is averaged out of the structure, is left out of these runs too. It lowers the calculated order, so the model can understate that order's stability and its ordering temperature.", "The model leaves out anisotropy, which can hold a collinear order against a small gain.", "The Curie–Weiss temperature is much rougher than an ordering temperature, and can have the wrong sign where couplings compete.", "A coupling's neighbours are the number of such pairs that an atom of its first site has, on average.", "With the same couplings, quantum spins S would have mean-field and Curie–Weiss temperatures (S + 1)/S times as large as these classical ones.", "The remaining notes are on the crystal's structure and ground state.", "r²SCAN's large moments can open a gap in a chalcogenide or pnictide of Fe, Co or Ni that is really a metal, as FeSe is, though a real gap may also be over twice as wide.", "r²SCAN can choose the wrong magnetic order, or give one to a crystal that really has none.", "r²SCAN puts the magnetic metals Cr, Fe and Co too low in energy beside many of their compounds, so this crystal's energy above the hull may be too high."], "caution": "Some of these results are doubtful; see the notes after them.", "values": {"neel_temperature_K": null, "mean_field_temperature_K": null, "curie_weiss_temperature_K": -284, "model_keeps_the_order": false, "magnon_bandwidth_meV": null, "mean_spins_with_what_they_induce_μB": {"Co": 2.0}, "chief_couplings": [{"pair": "Co–Co", "distance_Å": 2.64, "neighbours": 2, "spins": "half opposed", "J_meV": -23.9}, {"pair": "Co–Co", "distance_Å": 3.66, "neighbours": 2, "spins": "opposed", "J_meV": -12.6}, {"pair": "Co–Co", "distance_Å": 8.14, "neighbours": 2, "spins": "half opposed", "J_meV": -0.24}]}, "structure": {"cell": {"a": 7.774, "b": 3.663, "c": 9.35, "beta": 109.39}, "sites": [["Na", "2e", 0.2439, 0.25, 0.2667], ["Co", "2e", 0.0791, 0.25, 0.6023], ["Ti", "2e", 0.694, 0.25, 0.1716], ["Se", "2e", 0.0882, 0.25, 0.8569], ["Se", "2e", 0.5567, 0.25, 0.8676], ["Se", "2e", 0.7476, 0.25, 0.4535]], "relaxed_in": "r²SCAN", "starting_structure": "a calculated one from the Alexandria database"}, "ground_state": {"method": "r²SCAN", "program": "dft", "energy_above_hull_meV_per_atom": 1, "magnetic_order": "antiferromagnetic"}, "notes_on_the_results": {"notes": ["They are fitted to E = −Σ J e·e over pairs of unit vectors, so a positive J favours parallel spins. There are 4 couplings, out to 8.1 Å, which take in those of longer bonds. Of the couplings, 1 is too small to tell from none, and taken as none. The fit has no separate term for 2 bonds within that reach, the shortest at 5.81 Å, so their couplings are either missing or taken in by others. The model lacks a coupling between spins two steps apart along a row of neighbours, at 7.3 Å, which no order in a merely doubled cell can show. The fit misses the energies by 0.30 meV per spin, where those energies span 50 meV per spin.", "All of one atom's couplings add up to: Co +25.3 meV. In such a sum each counts as positive where it favours this order. In the model, parallel spins lie 49 meV per spin above this order, with the structure held.", "Cooled in UppASD, the model ends in a spiral or canted state, 5.7 meV per spin below this order. That gain is 31.2% of the cooled state's energy. In that state the Co–Co pairs at 2.64 Å that are parallel in this order have a mean cosine of −0.50, and the Co–Co pairs at 3.66 Å that are opposed in this order have a mean cosine of −0.50.", "In a classical Monte Carlo (UppASD) the cooled state orders at 12 K, against 142 K in mean field. Since that state isn't the collinear order that was calculated, neither of its temperatures is given as a value. Its couplings of over a twentieth of the strongest join the spins only into chains. The Monte Carlo's figure then rests on what little holds the order together, and on the shape of the sample that was simulated, so it isn't given as a value. Whether and where the real crystal orders would also depend on quantum fluctuations and on the anisotropy, which is left out.", "The remaining notes are on the crystal's structure and ground state.", "In its magnetic order, a distortion shifts atoms by up to 0.01 Å, which is averaged out in the structure that is given."]}, "run_times": {"this_property": ["r²SCAN single point, 10 runs (24 atoms, spin-polarised): from 21 s to 85 s (both of those: 36 k-points) on 16 vCPUs, summing to 6.2 min.", "r²SCAN single point, 2 runs (12 atoms, 72 k-points, spin-polarised): 44 to 54 s each on 4 vCPUs (Intel Xeon).", "UppASD, classical Heisenberg Monte Carlo temperature scan with the model's ground state (4 spins and 12 couplings per cell, supercells of some thousands of spins): 57 s on 16 vCPUs (Intel Xeon).", "Together these used 2.0 vCPU-hours."]}}